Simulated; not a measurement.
{"formula": "Mg2InSbO6", "space_group": "R3", "property": "spin–orbit splittings at the band edges", "method": {"name": "r²SCAN with spin–orbit coupling", "program": "dft", "known_error": "In our tests on 11 semiconductors with no atom heavier than tellurium, r²SCAN's split-off energies were typically 5% under the measured ones (in Carrier and Wei, arXiv:cond-mat/0403409), while its gaps are usually too narrow, and its spin splittings have had only one test against measurement (Sakano et al., arXiv:1205.3005)."}, "notes": ["The bands, and so the gap, were made self-consistent with spin–orbit coupling, with no atom moved.", "Coordinates of k are in the reciprocal axes of the conventional cell.", "The remaining notes are on the crystal's structure and ground state.", "The gap in r²SCAN is typically 20 to 30% too narrow, by our tests."], "values": {"r²SCAN_gap_without_the_coupling_eV": 3.08, "r²SCAN_gap_with_the_coupling_eV": 3.08, "valence_top_at": "near k = (0, 0, 0.56)", "conduction_bottom_at": "Γ", "valence_spin_splitting_meV": 9, "conduction_spin_splitting_meV": 0, "conduction_spin_splitting_coefficient_α_eV_Å": "under 0.05"}, "structure": {"cell": {"a": 5.248, "c": 14.098}, "sites": [["Mg", "3a", 0, 0, 0], ["Mg", "3a", 0, 0, 0.4945], ["In", "3a", 0, 0, 0.2109], ["Sb", "3a", 0, 0, 0.7011], ["O", "9b", 0.0105, 0.7154, 0.6064], ["O", "9b", 0.0281, 0.345, 0.7673]], "relaxed_in": "r²SCAN", "starting_structure": "a calculated one, made by putting other elements into a structure from the Materials Project or the Crystallography Open Database and relaxing it with the learned potential PET-OMat"}, "ground_state": {"method": "r²SCAN", "program": "dft", "energy_above_hull_meV_per_atom": 0, "magnetic_order": "none"}, "notes_on_the_results": {"notes": ["Without the coupling, neither edge is a threefold level that lies clear of the other bands, so no split-off energy is given.", "Spins at the valence edge: the band's two branches lie 9.1 meV apart. The edge is a valley away from the k-points at which time reversal makes them meet, so it has no linear coefficient.", "Spins at the conduction edge: the band's two branches lie within 1 meV of each other. Near Γ they have no splitting that is linear in k, or one with a coefficient under 0.05 eV Å. The fit gives about 0.006, which is too small to be resolved here."]}, "run_times": {"this_property": ["r²SCAN+SOC single point with band energies (10 atoms, 98 k-points, with a search for the band edges over many further k-points): 14 s on 16 vCPUs (AMD EPYC)."]}}